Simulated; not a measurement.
{"material": "TaRu on 6H-SiC(0001)", "family": "contacts to silicon carbide", "design": {"semiconductor": "6H-SiC", "face": "(0001)", "contact": "TaRu"}, "name": "TaRu on 6H-SiC(0001)", "semiconductor": "6H-SiC", "semiconductor_face": "(0001)", "contact": "TaRu", "contact_structure": "relaxed from COD 1523017", "contact_space_group": "P4/mmm", "spin": "none, so any magnetic order is left out", "terminating_element": null, "segregated_element": null, "method": "Periodic cells of alternating semiconductor and contact, each with two interfaces and its own orientation of the contact, which takes the strain. The learned potential PET-MAD chose each cell's endings and arrangement. Our DFT code then relaxed all but the semiconductor's middle in r²SCAN (PAW, 480 eV). A barrier joins r²SCAN's Fermi level to the bulk's HSE06 band edges through the electrostatic potential in that middle, with spin–orbit coupling in the valence edge. It is the named face's, and the interface energy is the mean of that face's and the opposite one's. The interface energy is against the bulk semiconductor and the strained contact, whose strain energy is the learned potential's, at the chemical potentials given, which are in the middle of any range that is left free, and against the pure element for any added atoms. That with no reservoir has each cell at the potentials that favour it least, of those that the two crystals allow. A relaxation has settled once its forces are under 0.12 eV/Å and the next step promises under 0.03 eV, or once they are under 0.35 eV/Å and two steps have gained under 0.03 eV.", "check_against_measurements": {"summary": "This method failed its comparison with measurements on such contacts. Against 8 published barriers of cleanly laid or reacted contacts on bare 6H-SiC, it was 0.39 eV off (root mean square), and 0.18 eV too high on average. Seven more, on oxygen-covered 3C-SiC, were 0.71 eV too low. Over all 15, the difference between two contacts was 0.51 eV off, which is worse than the 0.41 eV of predicting none, and had the right sign in only 12 of 23 pairs that differ by 0.2 eV or more. Most compounds, and interface energies, are unchecked. The calculated gaps are 0.11 to 0.14 eV under the measured ones in Hara's thesis (Kyoto University). So these values are this method's, and aren't known to be a real contact's.", "properties": {}}, "notes": ["on this polar face the barrier is rough, as the potential's slope in the semiconductor's middle is followed in a straight line to the face", "every interface is clean and at 0 K; the search lets the outer 3 to 4 Å of each crystal mix, which for a reactive metal can take up most or all of the contact, as that may be only 11 Å thick", "the search is short and can miss the lowest arrangement, and the barriers have no image lowering or band bending", "the k-mesh is shifted to leave out the zone's centre, so states at a band's very edge aren't sampled; a negative barrier means that the Fermi level lies in the band, and its size is rough", "VASP supplied the band edges' small steps from the k-mesh to the true extrema, and the spin–orbit shift", "the search could add or remove outer atoms, so the element that meets the contact needn't be the one that usually ends this face"], "caution": "Some of these results are doubtful; see the notes after them.", "electron_barrier_eV": 0.95, "hole_barrier_eV": 1.96, "hse06_band_gap_eV": 2.91, "interface_energy_J_per_m2": 1.27, "interface_energy_with_no_reservoir_J_per_m2": 1.53, "values_are": "means over the cells", "cells_without_a_result": 0, "barrier_standard_error_eV": 0.14, "barrier_standard_error_is": "from the 0.27 eV by which such a contact's cells usually scatter", "chemical_potentials_against_the_elements_eV": {"Si": -0.36, "C": -0.36, "Ta": -0.35, "Ru": -0.35}, "cells": [{"contact_face": "(110)", "contact_strains_percent": [1.5, -0.3], "area_angstrom2": 73.8, "formula": "C72Ru35Si82Ta33", "electron_barrier_eV": 1.0, "hole_barrier_eV": 1.91, "interface_energy_J_per_m2": 1.15, "rough_electron_barrier_at_the_opposite_face_eV": 0.96, "k_mesh": [4, 4, 1], "largest_force_eV_per_angstrom": 0.154, "relaxation_settled": true, "thickest_mixed_layer_angstrom": 0.4, "contact_atoms": 68, "contact_atoms_over_3.6_angstrom_from_the_semiconductors": 46, "structure_from_the_learned_potential": {"lattice_angstrom": [[-1.538, 7.993, 0.0], [-9.23, 0.0, 0.0], [0.911, -1.719, 36.979]], "species": ["Ru", "Ru", "Ta", "Ru", "Ru", "Ru", "Ta", "Ta", "Ta", "Ta", "Ta", "Ta", "Ta", "Ta", "Ru", "Ru", "Ru", "Ru", "Ru", "Si", "Si", "Si", "Si", "Si", "Si", "Si", "Si", "Si", "C", "C", "C", "C", "C", "C", "C", "C", "C", "Si", "Si", "Si", "Si", "Si", "Si", "Si", "Si", "Si", "C", "C", "C", "C", "C", "C", "C", "C", "C", "Si", "Si", "Si", "Si", "Si", "Si", "Si", "Si", "Si", "C", "C", "C", "C", "C", "C", "C", "C", "C", "Si", "Si", "Si", "Si", "Si", "Si", "Si", "Si", "Si", "C", "C", "C", "C", "C", "C", "C", "C", "C", "Si", "Si", "Si", "Si", "Si", "Si", "Si", "Si", "Si", "C", "C", "C", "C", "C", "C", "C", "C", "C", "Si", "Si", "Si", "Si", "Si", "Si", "Si", "Si", "Si", "C", "C", "C", "C", "C", "C", "C", "C", "C", "Si", "Si", "Si", "Si", "Si", "Si", "Si", "Si", "Si", "C", "C", "C", "C", "C", "C", "C", "C", "C", "Si", "Si", "Si", "Si", "Si", "Si", "Si", "Si", "Si", "C", "C", "C", "C", "C", "C", "C", "C", "C", "Si", "Si", "Si", "Si", "Si", "Si", "Si", "Si", "Si", "Ta", "Ta", "Ta", "Ru", "Ta", "Ru", "Ru", "Ru", "Ru", "Si", "Ta", "Ru", "Ru", "Ru", "Ta", "Ru", "Ru", "Ta", "Ta", "Ta", "Ta", "Ta", "Ta", "Ta", "Ta", "Ru", "Ru", "Ru", "Ru", "Ru", "Ta", "Ta", "Ta", "Ta", "Ta", "Ru", "Ru", "Ru", "Ru", "Ru", "Ta", "Ta", "Ta", "Ta", "Ta", "Ru", "Ru", "Ru", "Ru", "Ru"], "cartesian_positions_angstrom": [[-3.983, 4.051, -13.751], [-2.774, 7.149, -13.788], [-7.686, -0.032, -13.876], [-7.79, 5.769, -13.798], [-4.993, 0.972, -13.776], [-9.169, 2.131, -13.777], [-5.364, 6.544, -13.699], [-6.692, 3.309, -13.471], [-1.139, 4.656, -13.443], [-2.435, 1.598, -13.573], [-3.108, 5.385, -11.618], [-4.639, 2.598, -11.588], [-0.043, 0.106, -11.62], [-7.646, 7.823, -11.614], [-3.051, -0.002, -11.43], [-6.156, 5.28, -11.402], [-1.448, 2.663, -11.336], [-9.139, 5.422, -11.28], [-7.76, 2.649, -11.256], [-3.054, 1.828, -9.781], [-1.528, 4.515, -9.78], [-6.207, 1.69, -9.761], [-7.689, 4.406, -9.752], [-6.091, 7.066, -9.77], [-4.587, 4.409, -9.739], [-3.049, 7.112, -9.732], [-9.273, 7.189, -9.718], [-9.262, 1.719, -9.671], [-3.073, 1.776, -7.889], [-1.538, 4.446, -7.885], [-6.141, 7.1, -7.889], [-7.687, 4.441, -7.874], [-6.163, 1.764, -7.872], [-4.615, 4.436, -7.864], [-3.079, 7.111, -7.857], [-9.24, 7.108, -7.848], [-9.237, 1.778, -7.824], [-4.619, 2.655, -7.249], [-7.689, 7.987, -7.24], [-3.076, 0.005, -7.241], [-9.233, 5.327, -7.238], [-6.148, 5.326, -7.239], [-1.549, 2.674, -7.232], [-3.076, 5.328, -7.238], [-7.687, 2.663, -7.227], [-0.006, -0.002, -7.206], [-7.689, 7.989, -5.352], [-7.69, 2.666, -5.344], [-9.231, 5.326, -5.35], [-4.618, 7.996, -5.352], [-4.617, 2.661, -5.357], [-6.154, 5.33, -5.352], [-0.003, -0.001, -5.332], [-1.544, 2.668, -5.347], [-3.078, 5.328, -5.35], [-9.228, 7.103, -4.712], [-9.232, 1.779, -4.711], [-1.54, 4.442, -4.712], [-6.153, 7.105, -4.714], [-6.152, 1.774, -4.715], [-7.691, 4.442, -4.713], [-3.08, 7.104, -4.711], [-3.08, 1.778, -4.714], [-4.615, 4.438, -4.717], [-9.23, 7.105, -2.831], [-9.23, 1.776, -2.831], [-1.538, 4.441, -2.831], [-6.153, 7.105, -2.831], [-6.153, 1.776, -2.831], [-7.692, 4.441, -2.831], [-3.077, 7.105, -2.831], [-3.077, 1.776, -2.831], [-4.615, 4.441, -2.831], [-1.538, 6.217, -2.204], [-1.538, 0.888, -2.204], [-3.077, 3.553, -2.204], [-7.692, 6.217, -2.204], [-7.692, 0.888, -2.204], [-9.23, 3.553, -2.204], [-4.615, 6.217, -2.204], [-4.615, 0.888, -2.204], [-6.153, 3.553, -2.204], [-1.538, 6.217, -0.317], [-1.538, 0.888, -0.317], [-3.077, 3.553, -0.317], [-7.692, 6.217, -0.317], [-7.692, 0.888, -0.317], [-9.23, 3.553, -0.317], [-4.615, 6.217, -0.317], [-4.615, 0.888, -0.317], [-6.153, 3.553, -0.317], [-7.692, 7.993, 0.314], [-7.692, 2.664, 0.314], [-9.23, 5.329, 0.314], [-4.615, 7.993, 0.314], [-4.615, 2.664, 0.314], [-6.153, 5.329, 0.314], [0.0, 0.0, 0.314], [-1.538, 2.664, 0.314], [-3.077, 5.329, 0.314], [-7.692, 7.993, 2.206], [-7.692, 2.664, 2.206], [-9.23, 5.329, 2.206], [-4.615, 7.993, 2.206], [-4.615, 2.664, 2.206], [-6.153, 5.329, 2.206], [0.0, 0.0, 2.206], [-1.538, 2.664, 2.206], [-3.077, 5.329, 2.206], [-1.538, 6.217, 2.831], [-1.538, 0.888, 2.831], [-3.077, 3.553, 2.831], [-7.692, 6.217, 2.831], [-7.692, 0.888, 2.831], [-9.23, 3.553, 2.831], [-4.615, 6.217, 2.831], [-4.615, 0.888, 2.831], [-6.153, 3.553, 2.831], [-1.546, 6.223, 4.713], [-1.536, 0.892, 4.729], [-3.086, 3.553, 4.722], [-7.689, 6.213, 4.729], [-7.688, 0.893, 4.716], [-9.226, 3.55, 4.726], [-4.613, 6.219, 4.724], [-4.617, 0.886, 4.726], [-6.151, 3.557, 4.718], [-9.237, 7.109, 5.326], [-9.221, 1.772, 5.356], [-1.543, 4.443, 5.323], [-6.147, 7.1, 5.352], [-6.153, 1.786, 5.344], [-7.684, 4.434, 5.355], [-3.08, 7.112, 5.355], [-3.08, 1.775, 5.348], [-4.622, 4.446, 5.354], [-1.54, 4.446, 7.194], [-9.241, 7.112, 7.201], [-6.148, 1.792, 7.238], [-3.078, 1.78, 7.243], [-4.63, 4.452, 7.258], [-6.142, 7.102, 7.255], [-3.086, 7.109, 7.263], [-7.68, 4.426, 7.264], [-9.218, 1.762, 7.266], [-7.698, 7.997, 7.793], [-9.233, 5.336, 7.798], [-1.534, 2.68, 7.827], [-3.074, 5.319, 7.851], [-4.607, 2.679, 7.876], [-3.078, 0.018, 7.9], [-1.541, 7.968, 7.892], [-7.684, 2.646, 7.907], [-6.162, 5.336, 7.918], [-6.171, 0.009, 9.636], [-9.222, 5.362, 9.653], [-1.513, 2.709, 9.691], [-3.067, 5.292, 9.73], [-4.59, 2.691, 9.784], [-1.562, 7.937, 9.834], [-3.081, 0.032, 9.857], [-7.683, 2.617, 9.869], [-6.183, 5.352, 9.888], [-9.164, 7.096, 10.383], [-1.472, 4.473, 10.378], [-6.063, 1.71, 10.404], [-7.801, 4.431, 10.397], [-3.002, 1.871, 10.436], [-6.229, 7.202, 10.416], [-9.317, 1.729, 10.414], [-3.133, 7.006, 10.462], [-4.591, 4.476, 10.495], [-7.597, 2.507, 12.381], [-6.498, 5.492, 12.453], [-10.621, 7.398, 12.547], [-6.042, 0.204, 12.518], [-3.278, 0.349, 12.607], [-9.287, 4.632, 12.568], [-4.892, 3.086, 12.638], [-3.867, 5.913, 12.683], [-0.983, 1.76, 12.683], [-2.433, 3.876, 12.783], [-8.653, 6.431, 14.591], [-7.054, 3.955, 14.631], [-8.062, 1.034, 14.599], [-5.924, 6.825, 14.676], [-5.424, 1.458, 14.591], [-1.922, 5.288, 14.744], [-2.921, 2.4, 14.738], [-9.603, 3.218, 14.661], [-2.989, 7.809, 14.756], [-4.51, 4.597, 14.739], [-10.295, 7.078, 16.803], [-3.392, 0.606, 16.677], [-7.554, 2.352, 16.803], [-2.463, 3.86, 16.908], [-6.66, 5.61, 16.977], [-9.108, 4.52, 16.887], [-3.931, 6.053, 16.881], [-7.632, 8.153, 16.798], [-0.864, 1.667, 16.837], [-5.027, 3.118, 16.885], [-2.92, 7.803, 18.791], [-5.549, 1.548, 18.967], [-9.636, 3.038, 19.06], [-4.583, 4.763, 19.134], [-8.445, 6.342, 18.959], [-1.907, 5.232, 19.015], [-5.642, 7.353, 18.955], [-8.099, 0.902, 18.992], [-2.972, 2.252, 18.988], [-7.109, 3.738, 19.036], [-3.534, 0.743, 21.152], [-7.637, 2.274, 21.339], [-2.487, 3.874, 21.204], [-6.498, 5.625, 21.01], [-10.232, 6.981, 20.984], [-3.674, 6.496, 21.074], [-7.625, 8.14, 21.125], [-0.979, 1.428, 21.161], [-5.05, 2.999, 21.132], [-9.14, 4.432, 21.173]]}, "structure_relaxed_in_r2scan": {"lattice_angstrom": [[-1.538, 7.993, 0.0], [-9.23, 0.0, 0.0], [0.817, -1.632, 37.01]], "species": ["Ru", "Ru", "Ta", "Ru", "Ru", "Ru", "Ta", "Ta", "Ta", "Ta", "Ta", "Ta", "Ta", "Ta", "Ru", "Ru", "Ru", "Ru", "Ru", "Si", "Si", "Si", "Si", "Si", "Si", "Si", "Si", "Si", "C", "C", "C", "C", "C", "C", "C", "C", "C", "Si", "Si", "Si", "Si", "Si", "Si", "Si", "Si", "Si", "C", "C", "C", "C", "C", "C", "C", "C", "C", "Si", "Si", "Si", "Si", "Si", "Si", "Si", "Si", "Si", "C", "C", "C", "C", "C", "C", "C", "C", "C", "Si", "Si", "Si", "Si", "Si", "Si", "Si", "Si", "Si", "C", "C", "C", "C", "C", "C", "C", "C", "C", "Si", "Si", "Si", "Si", "Si", "Si", "Si", "Si", "Si", "C", "C", "C", "C", "C", "C", "C", "C", "C", "Si", "Si", "Si", "Si", "Si", "Si", "Si", "Si", "Si", "C", "C", "C", "C", "C", "C", "C", "C", "C", "Si", "Si", "Si", "Si", "Si", "Si", "Si", "Si", "Si", "C", "C", "C", "C", "C", "C", "C", "C", "C", "Si", "Si", "Si", "Si", "Si", "Si", "Si", "Si", "Si", "C", "C", "C", "C", "C", "C", "C", "C", "C", "Si", "Si", "Si", "Si", "Si", "Si", "Si", "Si", "Si", "Ta", "Ta", "Ta", "Ru", "Ta", "Ru", "Ru", "Ru", "Ru", "Si", "Ta", "Ru", "Ru", "Ru", "Ta", "Ru", "Ru", "Ta", "Ta", "Ta", "Ta", "Ta", "Ta", "Ta", "Ta", "Ru", "Ru", "Ru", "Ru", "Ru", "Ta", "Ta", "Ta", "Ta", "Ta", "Ru", "Ru", "Ru", "Ru", "Ru", "Ta", "Ta", "Ta", "Ta", "Ta", "Ru", "Ru", "Ru", "Ru", "Ru"], "cartesian_positions_angstrom": [[-3.718, 3.816, -13.721], [-2.623, 7.024, -13.748], [-7.65, -0.026, -13.88], [-7.725, 5.703, -13.766], [-4.906, 0.872, -13.764], [-9.047, 2.247, -13.763], [-5.216, 6.374, -13.58], [-6.474, 3.246, -13.513], [-1.064, 4.668, -13.473], [-2.263, 1.449, -13.67], [-3.095, 5.332, -11.581], [-4.58, 2.564, -11.566], [-0.057, 0.129, -11.645], [-7.626, 7.865, -11.611], [-3.037, 0.01, -11.426], [-6.244, 5.345, -11.32], [-1.477, 2.636, -11.336], [-9.165, 5.559, -11.272], [-7.685, 2.562, -11.29], [-3.03, 1.793, -9.76], [-1.502, 4.508, -9.787], [-6.162, 1.719, -9.733], [-7.76, 4.368, -9.783], [-6.094, 7.098, -9.755], [-4.661, 4.445, -9.755], [-3.084, 7.065, -9.745], [-9.293, 7.275, -9.7], [-9.234, 1.762, -9.699], [-3.067, 1.78, -7.874], [-1.54, 4.452, -7.885], [-6.148, 7.114, -7.873], [-7.71, 4.439, -7.888], [-6.164, 1.775, -7.852], [-4.626, 4.444, -7.87], [-3.081, 7.117, -7.861], [-9.245, 7.13, -7.838], [-9.239, 1.779, -7.837], [-4.62, 2.667, -7.256], [-7.692, 8.002, -7.233], [-3.077, 0.009, -7.238], [-9.239, 5.337, -7.252], [-6.165, 5.327, -7.258], [-1.543, 2.682, -7.239], [-3.083, 5.332, -7.255], [-7.696, 2.672, -7.233], [-0.014, 0.008, -7.209], [-7.693, 7.995, -5.341], [-7.694, 2.673, -5.342], [-9.236, 5.334, -5.352], [-4.619, 7.999, -5.346], [-4.617, 2.666, -5.356], [-6.161, 5.335, -5.357], [-0.008, 0.006, -5.327], [-1.544, 2.67, -5.345], [-3.08, 5.331, -5.355], [-9.233, 7.108, -4.718], [-9.233, 1.786, -4.716], [-1.543, 4.446, -4.722], [-6.157, 7.109, -4.72], [-6.156, 1.782, -4.721], [-7.698, 4.449, -4.721], [-3.084, 7.106, -4.717], [-3.082, 1.782, -4.72], [-4.62, 4.444, -4.726], [-9.23, 7.105, -2.831], [-9.23, 1.776, -2.831], [-1.538, 4.441, -2.831], [-6.153, 7.105, -2.831], [-6.153, 1.776, -2.831], [-7.692, 4.441, -2.831], [-3.077, 7.105, -2.831], [-3.077, 1.776, -2.831], [-4.615, 4.441, -2.831], [-1.538, 6.217, -2.204], [-1.538, 0.888, -2.204], [-3.077, 3.553, -2.204], [-7.692, 6.217, -2.204], [-7.692, 0.888, -2.204], [-9.23, 3.553, -2.204], [-4.615, 6.217, -2.204], [-4.615, 0.888, -2.204], [-6.153, 3.553, -2.204], [-1.538, 6.217, -0.317], [-1.538, 0.888, -0.317], [-3.077, 3.553, -0.317], [-7.692, 6.217, -0.317], [-7.692, 0.888, -0.317], [-9.23, 3.553, -0.317], [-4.615, 6.217, -0.317], [-4.615, 0.888, -0.317], [-6.153, 3.553, -0.317], [-7.692, 7.993, 0.314], [-7.692, 2.664, 0.314], [-9.23, 5.329, 0.314], [-4.615, 7.993, 0.314], [-4.615, 2.664, 0.314], [-6.153, 5.329, 0.314], [0.0, 0.0, 0.314], [-1.538, 2.664, 0.314], [-3.077, 5.329, 0.314], [-7.692, 7.993, 2.206], [-7.692, 2.664, 2.206], [-9.23, 5.329, 2.206], [-4.615, 7.993, 2.206], [-4.615, 2.664, 2.206], [-6.153, 5.329, 2.206], [0.0, 0.0, 2.206], [-1.538, 2.664, 2.206], [-3.077, 5.329, 2.206], [-1.538, 6.217, 2.831], [-1.538, 0.888, 2.831], [-3.077, 3.553, 2.831], [-7.692, 6.217, 2.831], [-7.692, 0.888, 2.831], [-9.23, 3.553, 2.831], [-4.615, 6.217, 2.831], [-4.615, 0.888, 2.831], [-6.153, 3.553, 2.831], [-1.542, 6.22, 4.709], [-1.536, 0.888, 4.724], [-3.088, 3.553, 4.719], [-7.694, 6.209, 4.726], [-7.69, 0.892, 4.714], [-9.227, 3.549, 4.722], [-4.613, 6.22, 4.719], [-4.614, 0.888, 4.722], [-6.148, 3.556, 4.715], [-9.238, 7.11, 5.33], [-9.223, 1.771, 5.357], [-1.543, 4.442, 5.326], [-6.149, 7.101, 5.348], [-6.153, 1.785, 5.345], [-7.684, 4.429, 5.357], [-3.078, 7.107, 5.356], [-3.078, 1.775, 5.348], [-4.623, 4.449, 5.358], [-1.543, 4.441, 7.192], [-9.244, 7.112, 7.199], [-6.147, 1.789, 7.236], [-3.081, 1.779, 7.232], [-4.631, 4.454, 7.256], [-6.144, 7.101, 7.242], [-3.091, 7.102, 7.255], [-7.687, 4.423, 7.258], [-9.22, 1.759, 7.263], [-7.698, 7.993, 7.798], [-9.236, 5.336, 7.801], [-1.537, 2.674, 7.832], [-3.074, 5.317, 7.866], [-4.604, 2.68, 7.879], [-3.08, 0.016, 7.893], [-1.548, 7.962, 7.892], [-7.684, 2.643, 7.912], [-6.169, 5.336, 7.914], [-6.167, 0.012, 9.634], [-9.23, 5.366, 9.649], [-1.509, 2.708, 9.686], [-3.058, 5.287, 9.738], [-4.58, 2.685, 9.779], [-1.562, 7.94, 9.819], [-3.076, 0.021, 9.827], [-7.685, 2.616, 9.864], [-6.193, 5.35, 9.861], [-9.167, 7.099, 10.392], [-1.469, 4.461, 10.404], [-6.058, 1.713, 10.424], [-7.8, 4.436, 10.395], [-2.995, 1.86, 10.418], [-6.221, 7.195, 10.406], [-9.315, 1.726, 10.417], [-3.126, 7.009, 10.482], [-4.602, 4.487, 10.513], [-7.615, 2.504, 12.403], [-6.496, 5.541, 12.51], [-10.587, 7.39, 12.651], [-6.049, 0.212, 12.501], [-3.307, 0.411, 12.608], [-9.24, 4.679, 12.561], [-4.947, 3.156, 12.633], [-3.917, 5.941, 12.671], [-1.01, 1.757, 12.673], [-2.434, 3.94, 12.808], [-8.607, 6.431, 14.708], [-7.026, 3.946, 14.662], [-8.071, 1.043, 14.59], [-5.874, 6.853, 14.709], [-5.417, 1.454, 14.616], [-1.877, 5.354, 14.726], [-2.936, 2.411, 14.728], [-9.607, 3.223, 14.653], [-3.056, 7.841, 14.765], [-4.473, 4.608, 14.758], [-10.323, 7.116, 16.826], [-3.385, 0.643, 16.75], [-7.551, 2.351, 16.8], [-2.402, 3.895, 16.896], [-6.623, 5.623, 16.964], [-9.051, 4.571, 16.85], [-3.898, 6.06, 16.898], [-7.611, 8.169, 16.815], [-0.877, 1.671, 16.838], [-4.992, 3.118, 16.877], [-2.9, 7.79, 18.823], [-5.516, 1.563, 18.988], [-9.578, 3.062, 19.038], [-4.518, 4.739, 19.07], [-8.44, 6.373, 18.98], [-1.868, 5.234, 19.039], [-5.651, 7.303, 18.998], [-8.076, 0.928, 19.004], [-2.947, 2.298, 19.001], [-7.028, 3.814, 19.038], [-3.473, 0.702, 21.143], [-7.571, 2.341, 21.315], [-2.386, 3.82, 21.24], [-6.518, 5.642, 21.123], [-10.197, 7.031, 20.972], [-3.73, 6.272, 21.141], [-7.6, 8.189, 21.153], [-0.932, 1.457, 21.139], [-4.935, 3.134, 21.19], [-9.088, 4.485, 21.168]]}}, {"contact_face": "(110)", "contact_strains_percent": [1.2, -2.9], "area_angstrom2": 57.4, "formula": "C64Ru28Si69Ta28", "electron_barrier_eV": 1.02, "hole_barrier_eV": 1.89, "interface_energy_J_per_m2": 1.28, "rough_electron_barrier_at_the_opposite_face_eV": 0.92, "k_mesh": [6, 4, 1], "largest_force_eV_per_angstrom": 0.118, "relaxation_settled": true, "thickest_mixed_layer_angstrom": 0.0, "contact_atoms": 56, "contact_atoms_over_3.6_angstrom_from_the_semiconductors": 39, "structure_from_the_learned_potential": {"lattice_angstrom": [[0.0, 5.329, 0.0], [-10.768, -2.664, 0.0], [5.397, 1.512, 40.057]], "species": ["Ru", "Ta", "Ta", "Ru", "Ta", "Ru", "Ru", "Ta", "Ta", "Ta", "Ru", "Ru", "Ta", "Ru", "Ru", "Ta", "Si", "Si", "Si", "Si", "Si", "Si", "C", "C", "C", "C", "C", "C", "C", "Si", "Si", "Si", "Si", "Si", "Si", "Si", "C", "C", "C", "C", "C", "C", "C", "Si", "Si", "Si", "Si", "Si", "Si", "Si", "C", "C", "C", "C", "C", "C", "C", "Si", "Si", "Si", "Si", "Si", "Si", "Si", "C", "C", "C", "C", "C", "C", "C", "Si", "Si", "Si", "Si", "Si", "Si", "Si", "C", "C", "C", "C", "C", "C", "C", "Si", "Si", "Si", "Si", "Si", "Si", "Si", "C", "C", "C", "C", "C", "C", "C", "Si", "Si", "Si", "Si", "Si", "Si", "Si", "C", "C", "C", "C", "C", "C", "C", "Si", "Si", "Si", "Si", "Si", "Si", "Si", "C", "C", "C", "C", "C", "C", "C", "Si", "Si", "Si", "Si", "Si", "Si", "Si", "C", "C", "C", "C", "C", "C", "C", "Si", "Si", "Si", "Si", "Si", "Si", "Si", "C", "Ta", "Ta", "Ta", "Ta", "Ru", "Ru", "Ru", "Ru", "Ru", "Ta", "Ta", "Ru", "Ru", "Ru", "Ta", "Ta", "Ru", "Ru", "Ru", "Ru", "Ta", "Ta", "Ta", "Ta", "Ru", "Ru", "Ru", "Ru", "Ta", "Ta", "Ta", "Ta", "Ru", "Ru", "Ru", "Ru", "Ta", "Ta", "Ta", "Ta"], "cartesian_positions_angstrom": [[-2.75, -0.202, -16.481], [-8.219, -1.596, -16.24], [-0.273, 4.243, -16.25], [-0.326, 1.622, -16.244], [-5.74, 1.076, -16.22], [-8.454, 1.044, -16.23], [-5.368, 3.676, -16.145], [-2.947, 2.384, -16.038], [-3.846, -0.331, -14.279], [-9.458, -0.238, -14.064], [-1.612, 3.373, -14.0], [-10.18, 2.555, -14.063], [-7.318, 2.606, -14.021], [-6.546, 0.051, -13.946], [-4.427, 2.275, -13.76], [-1.523, 0.966, -12.891], [-5.85, 3.673, -12.263], [-10.714, 0.995, -12.254], [-3.181, 3.631, -12.203], [-7.993, 0.878, -12.182], [-8.968, -1.946, -12.172], [-4.788, 0.656, -12.155], [-1.54, 0.902, -10.588], [-0.004, 3.579, -10.38], [-6.117, 3.557, -10.37], [-3.078, 3.558, -10.35], [-9.207, -1.796, -10.337], [-7.716, 0.87, -10.336], [-4.645, 0.866, -10.32], [-0.026, 1.769, -9.836], [-3.051, 1.757, -9.816], [-1.54, 4.493, -9.81], [-6.169, 1.777, -9.741], [-7.671, -0.901, -9.731], [-9.242, 1.768, -9.699], [-4.61, -0.9, -9.682], [-0.008, 1.774, -7.921], [-3.07, 1.768, -7.907], [-1.539, 4.46, -7.906], [-6.161, 1.776, -7.861], [-7.685, -0.896, -7.856], [-9.236, 1.771, -7.84], [-4.613, -0.894, -7.829], [-1.538, 2.672, -7.27], [-0.01, 0.008, -7.242], [-9.24, -0.012, -7.239], [-3.067, 0.005, -7.235], [-4.607, 2.651, -7.232], [-6.154, -0.001, -7.214], [-7.694, 2.66, -7.214], [-9.236, -0.005, -5.348], [-6.156, -0.001, -5.333], [-7.692, 2.662, -5.333], [-3.074, 0.003, -5.345], [-4.612, 2.658, -5.344], [-0.005, 0.004, -5.35], [-1.539, 2.669, -5.366], [-0.006, 1.778, -4.72], [-7.696, -0.889, -4.713], [-9.235, 1.775, -4.719], [-4.612, -0.89, -4.718], [-6.152, 1.776, -4.711], [-1.538, 4.441, -4.721], [-3.072, 1.778, -4.719], [0.0, 1.776, -2.831], [-7.692, -0.888, -2.831], [-9.23, 1.776, -2.831], [-4.615, -0.888, -2.831], [-6.153, 1.776, -2.831], [-1.538, 4.441, -2.831], [-3.077, 1.776, -2.831], [-1.538, 0.888, -2.204], [-9.23, -1.776, -2.204], [0.0, 3.553, -2.204], [-6.153, 3.553, -2.204], [-7.692, 0.888, -2.204], [-3.077, 3.553, -2.204], [-4.615, 0.888, -2.204], [-1.538, 0.888, -0.317], [-9.23, -1.776, -0.317], [0.0, 3.553, -0.317], [-6.153, 3.553, -0.317], [-7.692, 0.888, -0.317], [-3.077, 3.553, -0.317], [-4.615, 0.888, -0.317], [-9.23, 0.0, 0.314], [-6.153, 0.0, 0.314], [-7.692, 2.664, 0.314], [-3.077, 0.0, 0.314], [-4.615, 2.664, 0.314], [0.0, 0.0, 0.314], [-1.538, 2.664, 0.314], [-9.23, 0.0, 2.206], [-6.153, 0.0, 2.206], [-7.692, 2.664, 2.206], [-3.077, 0.0, 2.206], [-4.615, 2.664, 2.206], [0.0, 0.0, 2.206], [-1.538, 2.664, 2.206], [-1.538, 0.888, 2.831], [-9.23, -1.776, 2.831], [0.0, 3.553, 2.831], [-6.153, 3.553, 2.831], [-7.692, 0.888, 2.831], [-3.077, 3.553, 2.831], [-4.615, 0.888, 2.831], [-1.545, 0.889, 4.722], [-9.232, -1.765, 4.715], [-0.004, 3.556, 4.713], [-6.149, 3.545, 4.724], [-7.687, 0.89, 4.72], [-3.076, 3.554, 4.733], [-4.608, 0.882, 4.733], [-0.013, 1.78, 5.337], [-7.683, -0.888, 5.338], [-9.235, 1.786, 5.319], [-4.62, -0.897, 5.364], [-6.142, 1.766, 5.354], [-1.535, 4.444, 5.352], [-3.074, 1.783, 5.364], [-9.24, 1.794, 7.188], [-7.686, -0.893, 7.227], [-0.023, 1.791, 7.227], [-6.137, 1.754, 7.257], [-1.526, 4.456, 7.252], [-3.07, 1.791, 7.272], [-4.627, -0.906, 7.274], [-9.244, 0.019, 7.778], [-7.693, 2.637, 7.816], [-3.082, -0.002, 7.857], [-10.75, -2.639, 7.871], [-1.534, 2.7, 7.902], [-6.16, -0.015, 7.908], [-4.613, 2.647, 7.924], [-9.257, 0.016, 9.612], [-7.706, 2.599, 9.677], [-3.101, -0.008, 9.708], [-10.737, -2.618, 9.801], [-1.53, 2.738, 9.864], [-4.609, 2.628, 9.876], [-6.197, -0.049, 9.885], [-7.824, -0.977, 10.227], [-9.206, 1.694, 10.408], [-10.727, -0.801, 10.389], [-3.002, 1.71, 10.421], [-6.208, 1.79, 10.453], [-1.556, 4.611, 10.452], [-4.583, -0.901, 10.526], [-8.282, -1.18, 12.009], [-10.035, -2.202, 12.556], [-6.681, 0.044, 12.563], [-1.369, 3.054, 12.581], [-4.301, 1.803, 12.688], [-1.939, 0.526, 12.727], [-9.382, 0.565, 12.829], [-7.007, 2.622, 12.919], [-4.344, -1.009, 12.945], [-0.481, 4.416, 14.875], [-0.184, 1.769, 14.838], [-8.488, 1.721, 14.885], [-2.977, 2.483, 14.951], [-8.13, -0.949, 14.987], [-5.621, 0.781, 15.006], [-5.671, 3.408, 14.942], [-2.947, -0.168, 14.942], [-1.772, 0.736, 17.184], [-9.487, 0.686, 17.168], [-4.281, -1.13, 17.192], [-6.966, 2.476, 17.2], [-1.456, 3.367, 17.141], [-9.821, -1.944, 17.115], [-4.267, 1.561, 17.189], [-6.968, -0.201, 17.157], [-0.015, 4.974, 19.388], [-8.29, -1.15, 19.373], [-3.098, 2.374, 19.4], [-5.581, 0.542, 19.378], [-0.324, 2.351, 19.414], [-8.29, 1.491, 19.361], [-2.757, -0.336, 19.439], [-5.612, 3.22, 19.395], [-9.561, 0.557, 21.624], [-6.934, 2.227, 21.539], [-1.349, 1.278, 21.622], [-4.456, -1.333, 21.602], [-9.628, -2.139, 21.631], [-6.92, -0.348, 21.565], [-1.613, 3.941, 21.662], [-4.087, 1.284, 21.665]]}, "structure_relaxed_in_r2scan": {"lattice_angstrom": [[0.0, 5.329, 0.0], [-10.768, -2.664, 0.0], [5.358, 1.646, 40.019]], "species": ["Ru", "Ta", "Ta", "Ru", "Ta", "Ru", "Ru", "Ta", "Ta", "Ta", "Ru", "Ru", "Ta", "Ru", "Ru", "Ta", "Si", "Si", "Si", "Si", "Si", "Si", "C", "C", "C", "C", "C", "C", "C", "Si", "Si", "Si", "Si", "Si", "Si", "Si", "C", "C", "C", "C", "C", "C", "C", "Si", "Si", "Si", "Si", "Si", "Si", "Si", "C", "C", "C", "C", "C", "C", "C", "Si", "Si", "Si", "Si", "Si", "Si", "Si", "C", "C", "C", "C", "C", "C", "C", "Si", "Si", "Si", "Si", "Si", "Si", "Si", "C", "C", "C", "C", "C", "C", "C", "Si", "Si", "Si", "Si", "Si", "Si", "Si", "C", "C", "C", "C", "C", "C", "C", "Si", "Si", "Si", "Si", "Si", "Si", "Si", "C", "C", "C", "C", "C", "C", "C", "Si", "Si", "Si", "Si", "Si", "Si", "Si", "C", "C", "C", "C", "C", "C", "C", "Si", "Si", "Si", "Si", "Si", "Si", "Si", "C", "C", "C", "C", "C", "C", "C", "Si", "Si", "Si", "Si", "Si", "Si", "Si", "C", "Ta", "Ta", "Ta", "Ta", "Ru", "Ru", "Ru", "Ru", "Ru", "Ta", "Ta", "Ru", "Ru", "Ru", "Ta", "Ta", "Ru", "Ru", "Ru", "Ru", "Ta", "Ta", "Ta", "Ta", "Ru", "Ru", "Ru", "Ru", "Ta", "Ta", "Ta", "Ta", "Ru", "Ru", "Ru", "Ru", "Ta", "Ta", "Ta", "Ta"], "cartesian_positions_angstrom": [[-2.738, -0.289, -16.429], [-8.268, -1.511, -16.256], [-0.196, 4.147, -16.212], [-0.366, 1.556, -16.178], [-5.68, 0.996, -16.18], [-8.317, 1.149, -16.233], [-5.389, 3.602, -16.099], [-2.927, 2.299, -15.981], [-3.838, -0.377, -14.258], [-9.439, -0.217, -14.06], [-1.64, 3.428, -13.971], [-10.154, 2.526, -14.064], [-7.291, 2.643, -14.106], [-6.541, 0.066, -13.909], [-4.4, 2.249, -13.732], [-1.487, 0.991, -12.93], [-5.851, 3.646, -12.283], [-10.736, 0.937, -12.252], [-3.182, 3.582, -12.172], [-7.991, 0.967, -12.214], [-8.99, -1.883, -12.191], [-4.737, 0.656, -12.13], [-1.538, 0.901, -10.566], [-0.002, 3.577, -10.38], [-6.11, 3.561, -10.384], [-3.081, 3.556, -10.33], [-9.198, -1.787, -10.348], [-7.719, 0.892, -10.357], [-4.64, 0.864, -10.307], [-0.023, 1.769, -9.834], [-3.044, 1.755, -9.8], [-1.537, 4.49, -9.807], [-6.169, 1.785, -9.746], [-7.665, -0.887, -9.75], [-9.24, 1.78, -9.71], [-4.612, -0.9, -9.678], [-0.002, 1.775, -7.913], [-3.07, 1.77, -7.891], [-1.537, 4.458, -7.899], [-6.161, 1.78, -7.861], [-7.686, -0.887, -7.866], [-9.235, 1.776, -7.845], [-4.612, -0.891, -7.823], [-1.533, 2.672, -7.268], [-0.008, 0.009, -7.241], [-9.238, -0.006, -7.242], [-3.065, 0.004, -7.232], [-4.609, 2.655, -7.232], [-6.157, 0.002, -7.22], [-7.693, 2.668, -7.223], [-9.233, -0.003, -5.347], [-6.154, 0.003, -5.335], [-7.692, 2.666, -5.337], [-3.075, 0.003, -5.342], [-4.612, 2.659, -5.342], [-0.004, 0.005, -5.346], [-1.539, 2.669, -5.362], [-0.004, 1.779, -4.721], [-7.694, -0.887, -4.715], [-9.234, 1.776, -4.72], [-4.613, -0.889, -4.717], [-6.153, 1.778, -4.712], [-1.539, 4.442, -4.72], [-3.072, 1.778, -4.718], [0.0, 1.776, -2.831], [-7.692, -0.888, -2.831], [-9.23, 1.776, -2.831], [-4.615, -0.888, -2.831], [-6.153, 1.776, -2.831], [-1.538, 4.441, -2.831], [-3.077, 1.776, -2.831], [-1.538, 0.888, -2.204], [-9.23, -1.776, -2.204], [0.0, 3.553, -2.204], [-6.153, 3.553, -2.204], [-7.692, 0.888, -2.204], [-3.077, 3.553, -2.204], [-4.615, 0.888, -2.204], [-1.538, 0.888, -0.317], [-9.23, -1.776, -0.317], [0.0, 3.553, -0.317], [-6.153, 3.553, -0.317], [-7.692, 0.888, -0.317], [-3.077, 3.553, -0.317], [-4.615, 0.888, -0.317], [-9.23, 0.0, 0.314], [-6.153, 0.0, 0.314], [-7.692, 2.664, 0.314], [-3.077, 0.0, 0.314], [-4.615, 2.664, 0.314], [0.0, 0.0, 0.314], [-1.538, 2.664, 0.314], [-9.23, 0.0, 2.206], [-6.153, 0.0, 2.206], [-7.692, 2.664, 2.206], [-3.077, 0.0, 2.206], [-4.615, 2.664, 2.206], [0.0, 0.0, 2.206], [-1.538, 2.664, 2.206], [-1.538, 0.888, 2.831], [-9.23, -1.776, 2.831], [0.0, 3.553, 2.831], [-6.153, 3.553, 2.831], [-7.692, 0.888, 2.831], [-3.077, 3.553, 2.831], [-4.615, 0.888, 2.831], [-1.546, 0.884, 4.718], [-9.233, -1.768, 4.714], [-0.005, 3.552, 4.708], [-6.152, 3.54, 4.723], [-7.688, 0.886, 4.717], [-3.085, 3.549, 4.726], [-4.611, 0.878, 4.731], [-0.014, 1.777, 5.337], [-7.686, -0.891, 5.343], [-9.234, 1.781, 5.32], [-4.625, -0.901, 5.368], [-6.146, 1.761, 5.358], [-1.542, 4.434, 5.344], [-3.076, 1.777, 5.363], [-9.239, 1.784, 7.184], [-7.691, -0.898, 7.231], [-0.016, 1.784, 7.219], [-6.141, 1.754, 7.26], [-1.535, 4.44, 7.23], [-3.071, 1.777, 7.266], [-4.628, -0.908, 7.275], [-9.246, 0.013, 7.805], [-7.701, 2.634, 7.834], [-3.077, -0.013, 7.861], [-10.761, -2.655, 7.851], [-1.53, 2.685, 7.894], [-6.165, -0.018, 7.914], [-4.61, 2.641, 7.922], [-9.257, 0.01, 9.643], [-7.721, 2.612, 9.694], [-3.094, -0.005, 9.715], [-10.757, -2.647, 9.737], [-1.513, 2.724, 9.846], [-4.603, 2.641, 9.87], [-6.188, -0.034, 9.886], [-7.819, -0.964, 10.265], [-9.243, 1.71, 10.424], [-10.718, -0.863, 10.419], [-2.989, 1.721, 10.419], [-6.213, 1.81, 10.453], [-1.546, 4.585, 10.446], [-4.574, -0.891, 10.532], [-8.202, -1.152, 12.057], [-9.953, -2.102, 12.697], [-6.627, 0.066, 12.633], [-1.2, 3.108, 12.684], [-4.21, 1.86, 12.765], [-1.913, 0.584, 12.757], [-9.292, 0.647, 12.918], [-6.884, 2.63, 12.982], [-4.27, -0.978, 12.954], [-0.37, 4.553, 14.943], [-0.149, 1.895, 14.952], [-8.375, 1.746, 14.949], [-2.941, 2.55, 14.974], [-8.025, -0.933, 15.029], [-5.528, 0.843, 15.026], [-5.566, 3.49, 15.007], [-2.835, -0.1, 15.005], [-1.726, 0.866, 17.232], [-9.412, 0.694, 17.203], [-4.264, -1.029, 17.212], [-6.878, 2.513, 17.224], [-1.42, 3.514, 17.211], [-9.764, -1.955, 17.108], [-4.2, 1.637, 17.234], [-6.928, -0.155, 17.186], [-0.01, 4.983, 19.391], [-8.224, -1.115, 19.393], [-3.092, 2.518, 19.405], [-5.602, 0.645, 19.39], [-0.278, 2.332, 19.358], [-8.291, 1.556, 19.385], [-2.759, -0.172, 19.497], [-5.585, 3.315, 19.434], [-9.556, 0.595, 21.606], [-6.948, 2.334, 21.545], [-1.374, 1.322, 21.597], [-4.461, -1.178, 21.578], [-9.651, -2.092, 21.641], [-6.928, -0.25, 21.602], [-1.591, 3.983, 21.629], [-4.096, 1.447, 21.703]]}}, {"contact_face": "(100)", "contact_strains_percent": [4.9, 1.0], "area_angstrom2": 65.6, "formula": "C72Ru30Si72Ta30", "electron_barrier_eV": 1.01, "hole_barrier_eV": 1.9, "interface_energy_J_per_m2": 1.19, "rough_electron_barrier_at_the_opposite_face_eV": 1.17, "k_mesh": [4, 4, 1], "largest_force_eV_per_angstrom": 0.148, "relaxation_settled": true, "thickest_mixed_layer_angstrom": 0.0, "contact_atoms": 60, "contact_atoms_over_3.6_angstrom_from_the_semiconductors": 36, "structure_from_the_learned_potential": {"lattice_angstrom": [[6.153, 0.0, 0.0], [0.0, 10.658, 0.0], [-1.545, 4.16, 37.528]], "species": ["Ru", "Ru", "Ru", "Ru", "Ru", "Ru", "Ta", "Ta", "Ta", "Ta", "Ta", "Ta", "Ru", "Ru", "Ru", "Ru", "Ru", "Ru", "Si", "Si", "Si", "Si", "Si", "Si", "Si", "Si", "C", "C", "C", "C", "C", "C", "C", "C", "Si", "Si", "Si", "Si", "Si", "Si", "Si", "Si", "C", "C", "C", "C", "C", "C", "C", "C", "Si", "Si", "Si", "Si", "Si", "Si", "Si", "Si", "C", "C", "C", "C", "C", "C", "C", "C", "Si", "Si", "Si", "Si", "Si", "Si", "Si", "Si", "C", "C", "C", "C", "C", "C", "C", "C", "Si", "Si", "Si", "Si", "Si", "Si", "Si", "Si", "C", "C", "C", "C", "C", "C", "C", "C", "Si", "Si", "Si", "Si", "Si", "Si", "Si", "Si", "C", "C", "C", "C", "C", "C", "C", "C", "Si", "Si", "Si", "Si", "Si", "Si", "Si", "Si", "C", "C", "C", "C", "C", "C", "C", "C", "Si", "Si", "Si", "Si", "Si", "Si", "Si", "Si", "C", "C", "C", "C", "C", "C", "Si", "Si", "Si", "Si", "Si", "Si", "C", "C", "Si", "Si", "C", "C", "C", "C", "C", "C", "C", "C", "Ta", "Ta", "Ta", "Ta", "Ta", "Ta", "Ru", "Ru", "Ru", "Ru", "Ru", "Ru", "Ta", "Ta", "Ta", "Ta", "Ta", "Ta", "Ru", "Ru", "Ru", "Ru", "Ru", "Ru", "Ta", "Ta", "Ta", "Ta", "Ta", "Ta", "Ru", "Ru", "Ru", "Ru", "Ru", "Ru", "Ta", "Ta", "Ta", "Ta", "Ta", "Ta"], "cartesian_positions_angstrom": [[1.533, 6.779, -16.707], [4.618, 6.779, -16.708], [4.612, 0.326, -16.643], [1.542, 0.327, -16.643], [4.616, 3.613, -16.516], [1.538, 3.612, -16.516], [-0.008, 8.856, -15.561], [3.069, 8.879, -15.558], [3.077, 5.46, -14.962], [6.153, 1.642, -14.846], [3.075, 1.618, -14.771], [6.152, 5.483, -14.881], [4.601, 7.476, -13.88], [1.548, 7.476, -13.879], [4.617, 10.259, -13.853], [1.525, 10.259, -13.852], [4.614, 3.562, -13.651], [1.542, 3.564, -13.65], [-0.0, 8.838, -12.482], [3.076, 8.882, -12.478], [1.763, 5.846, -12.29], [4.388, 5.848, -12.286], [1.32, 1.271, -12.283], [4.832, 1.27, -12.284], [3.08, 3.841, -11.994], [0.003, 3.32, -11.994], [6.152, 8.875, -10.535], [3.076, 8.869, -10.53], [1.528, 6.159, -10.414], [4.625, 6.161, -10.411], [1.539, 0.946, -10.394], [4.614, 0.945, -10.395], [3.077, 3.564, -10.203], [-0.0, 3.556, -10.195], [4.612, 9.772, -9.888], [1.539, 9.772, -9.888], [6.153, 7.098, -9.858], [3.076, 7.095, -9.839], [3.076, 1.774, -9.719], [6.152, 1.764, -9.669], [4.62, 4.456, -9.634], [1.533, 4.456, -9.634], [4.614, 9.765, -7.957], [1.537, 9.766, -7.956], [6.152, 7.105, -7.935], [3.076, 7.105, -7.928], [3.076, 1.771, -7.844], [-0.001, 1.766, -7.813], [4.615, 4.451, -7.787], [1.536, 4.451, -7.788], [1.536, 7.997, -7.29], [4.615, 7.996, -7.29], [3.076, 10.639, -7.271], [6.152, 10.632, -7.261], [6.152, 5.353, -7.201], [3.076, 5.351, -7.201], [1.54, 2.658, -7.191], [4.611, 2.658, -7.191], [-0.001, -0.013, -5.36], [3.076, -0.01, -5.366], [1.538, 2.663, -5.318], [-0.001, 5.341, -5.324], [4.613, 2.663, -5.318], [3.075, 5.34, -5.324], [1.537, 7.994, -5.378], [4.614, 7.993, -5.378], [4.614, 9.763, -4.728], [1.538, 9.763, -4.728], [6.152, 1.766, -4.713], [4.614, 4.446, -4.707], [3.076, 1.766, -4.713], [1.537, 4.447, -4.707], [6.153, 7.117, -4.723], [3.076, 7.116, -4.724], [4.615, 9.77, -2.831], [1.538, 9.77, -2.831], [6.153, 1.776, -2.831], [4.615, 4.441, -2.831], [3.077, 1.776, -2.831], [1.538, 4.441, -2.831], [6.153, 7.105, -2.831], [3.077, 7.105, -2.831], [3.077, 8.882, -2.204], [6.153, 8.882, -2.204], [4.615, 0.888, -2.204], [3.077, 3.553, -2.204], [1.538, 0.888, -2.204], [6.153, 3.553, -2.204], [4.615, 6.217, -2.204], [1.538, 6.217, -2.204], [3.077, 8.882, -0.317], [6.153, 8.882, -0.317], [4.615, 0.888, -0.317], [3.077, 3.553, -0.317], [1.538, 0.888, -0.317], [6.153, 3.553, -0.317], [4.615, 6.217, -0.317], [1.538, 6.217, -0.317], [0.0, 0.0, 0.314], [3.077, 0.0, 0.314], [1.538, 2.664, 0.314], [0.0, 5.329, 0.314], [4.615, 2.664, 0.314], [3.077, 5.329, 0.314], [1.538, 7.993, 0.314], [4.615, 7.993, 0.314], [0.0, 0.0, 2.206], [3.077, 0.0, 2.206], [1.538, 2.664, 2.206], [0.0, 5.329, 2.206], [4.615, 2.664, 2.206], [3.077, 5.329, 2.206], [1.538, 7.993, 2.206], [4.615, 7.993, 2.206], [3.077, 8.882, 2.831], [6.153, 8.882, 2.831], [4.615, 0.888, 2.831], [3.077, 3.553, 2.831], [1.538, 0.888, 2.831], [6.153, 3.553, 2.831], [4.615, 6.217, 2.831], [1.538, 6.217, 2.831], [3.078, 8.897, 4.777], [6.154, 8.898, 4.777], [4.616, 0.871, 4.73], [3.076, 3.553, 4.698], [1.538, 0.871, 4.73], [6.153, 3.554, 4.698], [4.616, 6.223, 4.704], [1.538, 6.223, 4.704], [4.616, 9.777, 5.426], [1.539, 9.777, 5.426], [6.154, 1.779, 5.315], [4.614, 4.442, 5.318], [3.077, 1.779, 5.315], [1.538, 4.442, 5.318], [6.154, 7.102, 5.33], [3.077, 7.101, 5.33], [3.077, 1.806, 7.162], [-0.0, 1.806, 7.162], [0.0, 7.089, 7.197], [3.077, 7.089, 7.197], [1.536, 4.453, 7.192], [4.612, 4.453, 7.192], [1.538, 2.699, 7.82], [4.614, 2.699, 7.82], [-0.003, 5.317, 7.824], [3.073, 5.317, 7.824], [4.615, 7.886, 7.921], [1.538, 7.886, 7.922], [1.538, 9.786, 7.478], [4.615, 9.786, 7.478], [0.001, 0.139, 7.978], [3.078, 0.139, 7.978], [-0.004, 5.097, 9.706], [3.072, 5.097, 9.706], [0.004, 0.619, 9.856], [3.08, 0.619, 9.856], [0.007, 3.681, 9.856], [3.083, 3.681, 9.856], [0.004, 8.119, 10.044], [3.081, 8.119, 10.044], [1.54, 9.65, 10.246], [4.617, 9.65, 10.246], [4.62, 6.632, 10.36], [1.543, 6.632, 10.36], [1.539, 2.186, 10.36], [4.616, 2.186, 10.36], [0.001, 4.389, 11.849], [3.078, 4.389, 11.849], [3.08, 0.496, 12.053], [0.003, 0.496, 12.053], [0.002, 8.282, 12.183], [3.079, 8.282, 12.183], [4.618, 2.609, 13.237], [1.541, 2.608, 13.237], [4.616, 6.175, 13.2], [1.539, 6.175, 13.201], [1.544, 9.802, 13.751], [4.621, 9.802, 13.753], [-0.003, 7.636, 14.99], [-0.001, 4.324, 14.84], [-0.002, 1.152, 14.931], [3.074, 7.636, 14.99], [3.075, 4.324, 14.84], [3.075, 1.152, 14.931], [4.614, 6.011, 16.332], [4.615, 2.62, 16.559], [4.612, 9.579, 16.467], [1.538, 6.012, 16.334], [1.539, 2.618, 16.559], [1.535, 9.58, 16.461], [-0.005, 7.582, 17.958], [-0.002, 4.524, 17.904], [-0.007, 0.627, 17.876], [3.071, 7.582, 17.957], [3.072, 4.524, 17.904], [3.071, 0.627, 17.876], [4.611, 6.092, 19.539], [4.613, 2.46, 19.284], [4.61, 9.411, 19.327], [1.535, 6.1, 19.553], [1.537, 2.458, 19.285], [1.533, 9.418, 19.312]]}, "structure_relaxed_in_r2scan": {"lattice_angstrom": [[6.153, 0.0, 0.0], [0.0, 10.658, 0.0], [-1.542, 4.332, 37.619]], "species": ["Ru", "Ru", "Ru", "Ru", "Ru", "Ru", "Ta", "Ta", "Ta", "Ta", "Ta", "Ta", "Ru", "Ru", "Ru", "Ru", "Ru", "Ru", "Si", "Si", "Si", "Si", "Si", "Si", "Si", "Si", "C", "C", "C", "C", "C", "C", "C", "C", "Si", "Si", "Si", "Si", "Si", "Si", "Si", "Si", "C", "C", "C", "C", "C", "C", "C", "C", "Si", "Si", "Si", "Si", "Si", "Si", "Si", "Si", "C", "C", "C", "C", "C", "C", "C", "C", "Si", "Si", "Si", "Si", "Si", "Si", "Si", "Si", "C", "C", "C", "C", "C", "C", "C", "C", "Si", "Si", "Si", "Si", "Si", "Si", "Si", "Si", "C", "C", "C", "C", "C", "C", "C", "C", "Si", "Si", "Si", "Si", "Si", "Si", "Si", "Si", "C", "C", "C", "C", "C", "C", "C", "C", "Si", "Si", "Si", "Si", "Si", "Si", "Si", "Si", "C", "C", "C", "C", "C", "C", "C", "C", "Si", "Si", "Si", "Si", "Si", "Si", "Si", "Si", "C", "C", "C", "C", "C", "C", "Si", "Si", "Si", "Si", "Si", "Si", "C", "C", "Si", "Si", "C", "C", "C", "C", "C", "C", "C", "C", "Ta", "Ta", "Ta", "Ta", "Ta", "Ta", "Ru", "Ru", "Ru", "Ru", "Ru", "Ru", "Ta", "Ta", "Ta", "Ta", "Ta", "Ta", "Ru", "Ru", "Ru", "Ru", "Ru", "Ru", "Ta", "Ta", "Ta", "Ta", "Ta", "Ta", "Ru", "Ru", "Ru", "Ru", "Ru", "Ru", "Ta", "Ta", "Ta", "Ta", "Ta", "Ta"], "cartesian_positions_angstrom": [[1.532, 6.754, -16.624], [4.621, 6.754, -16.624], [4.609, 0.328, -16.624], [1.544, 0.328, -16.624], [4.614, 3.554, -16.495], [1.539, 3.554, -16.495], [-0.0, 8.871, -15.602], [3.076, 8.879, -15.608], [3.076, 5.463, -14.874], [6.153, 1.607, -14.859], [3.076, 1.601, -14.783], [6.153, 5.483, -14.79], [4.61, 7.502, -13.855], [1.542, 7.502, -13.855], [4.616, 10.244, -13.844], [1.537, 10.244, -13.844], [4.618, 3.539, -13.68], [1.535, 3.539, -13.68], [-0.0, 8.866, -12.469], [3.076, 8.876, -12.464], [1.741, 5.816, -12.29], [4.412, 5.816, -12.291], [1.335, 1.275, -12.268], [4.818, 1.275, -12.269], [3.076, 3.785, -12.024], [-0.0, 3.328, -12.014], [6.153, 8.877, -10.526], [3.077, 8.873, -10.522], [1.536, 6.15, -10.411], [4.617, 6.15, -10.412], [1.535, 0.946, -10.386], [4.618, 0.946, -10.386], [3.076, 3.562, -10.219], [-0.0, 3.551, -10.208], [4.613, 9.772, -9.88], [1.54, 9.772, -9.881], [6.153, 7.094, -9.864], [3.077, 7.096, -9.837], [3.077, 1.774, -9.718], [6.153, 1.768, -9.669], [4.618, 4.448, -9.643], [1.535, 4.448, -9.643], [4.619, 9.765, -7.945], [1.537, 9.768, -7.946], [6.156, 7.106, -7.932], [3.076, 7.102, -7.922], [3.076, 1.77, -7.84], [0.0, 1.774, -7.81], [4.617, 4.445, -7.793], [1.536, 4.448, -7.793], [1.539, 7.999, -7.29], [4.617, 7.995, -7.292], [3.078, 10.64, -7.273], [6.154, 10.641, -7.266], [6.152, 5.352, -7.214], [3.077, 5.346, -7.214], [1.543, 2.66, -7.199], [4.61, 2.658, -7.198], [-0.001, -0.009, -5.362], [3.078, -0.006, -5.365], [1.538, 2.669, -5.321], [-0.0, 5.339, -5.331], [4.614, 2.666, -5.32], [3.078, 5.339, -5.333], [1.538, 7.997, -5.373], [4.616, 7.994, -5.375], [4.615, 9.764, -4.731], [1.539, 9.768, -4.731], [6.154, 1.768, -4.716], [4.614, 4.447, -4.711], [3.075, 1.771, -4.715], [1.54, 4.45, -4.711], [6.154, 7.111, -4.726], [3.077, 7.112, -4.727], [4.615, 9.77, -2.831], [1.538, 9.77, -2.831], [6.153, 1.776, -2.831], [4.615, 4.441, -2.831], [3.077, 1.776, -2.831], [1.538, 4.441, -2.831], [6.153, 7.105, -2.831], [3.077, 7.105, -2.831], [3.077, 8.882, -2.204], [6.153, 8.882, -2.204], [4.615, 0.888, -2.204], [3.077, 3.553, -2.204], [1.538, 0.888, -2.204], [6.153, 3.553, -2.204], [4.615, 6.217, -2.204], [1.538, 6.217, -2.204], [3.077, 8.882, -0.317], [6.153, 8.882, -0.317], [4.615, 0.888, -0.317], [3.077, 3.553, -0.317], [1.538, 0.888, -0.317], [6.153, 3.553, -0.317], [4.615, 6.217, -0.317], [1.538, 6.217, -0.317], [0.0, 0.0, 0.314], [3.077, 0.0, 0.314], [1.538, 2.664, 0.314], [0.0, 5.329, 0.314], [4.615, 2.664, 0.314], [3.077, 5.329, 0.314], [1.538, 7.993, 0.314], [4.615, 7.993, 0.314], [0.0, 0.0, 2.206], [3.077, 0.0, 2.206], [1.538, 2.664, 2.206], [0.0, 5.329, 2.206], [4.615, 2.664, 2.206], [3.077, 5.329, 2.206], [1.538, 7.993, 2.206], [4.615, 7.993, 2.206], [3.077, 8.882, 2.831], [6.153, 8.882, 2.831], [4.615, 0.888, 2.831], [3.077, 3.553, 2.831], [1.538, 0.888, 2.831], [6.153, 3.553, 2.831], [4.615, 6.217, 2.831], [1.538, 6.217, 2.831], [3.077, 8.894, 4.778], [6.153, 8.898, 4.778], [4.616, 0.872, 4.717], [3.077, 3.556, 4.695], [1.537, 0.872, 4.717], [6.154, 3.559, 4.695], [4.616, 6.228, 4.702], [1.538, 6.227, 4.702], [4.614, 9.782, 5.428], [1.54, 9.782, 5.428], [6.153, 1.781, 5.307], [4.615, 4.445, 5.324], [3.076, 1.778, 5.308], [1.539, 4.445, 5.324], [6.154, 7.105, 5.345], [3.077, 7.101, 5.346], [3.077, 1.8, 7.139], [-0.0, 1.8, 7.139], [0.0, 7.098, 7.211], [3.077, 7.098, 7.211], [1.538, 4.449, 7.188], [4.615, 4.449, 7.188], [1.538, 2.676, 7.813], [4.615, 2.676, 7.813], [0.0, 5.318, 7.826], [3.077, 5.318, 7.826], [4.615, 7.883, 7.937], [1.538, 7.883, 7.938], [1.538, 9.788, 7.501], [4.615, 9.788, 7.502], [-0.0, 0.154, 7.989], [3.076, 0.154, 7.989], [-0.001, 5.139, 9.716], [3.076, 5.139, 9.716], [-0.0, 0.652, 9.872], [3.076, 0.652, 9.872], [-0.002, 3.77, 9.975], [3.075, 3.77, 9.975], [-0.0, 8.189, 10.154], [3.076, 8.189, 10.154], [1.538, 9.718, 10.375], [4.614, 9.718, 10.373], [4.615, 6.725, 10.39], [1.538, 6.725, 10.391], [1.538, 2.182, 10.341], [4.615, 2.182, 10.341], [-0.001, 4.213, 12.01], [3.076, 4.213, 12.01], [3.077, 0.708, 12.108], [-0.001, 0.708, 12.109], [-0.001, 8.262, 12.312], [3.077, 8.262, 12.312], [4.614, 2.654, 13.452], [1.537, 2.653, 13.451], [4.614, 6.163, 13.269], [1.538, 6.163, 13.271], [1.54, 9.883, 13.696], [4.616, 9.884, 13.697], [-0.002, 7.759, 15.079], [-0.002, 4.407, 14.98], [-0.002, 1.108, 15.081], [3.076, 7.759, 15.079], [3.075, 4.407, 14.98], [3.076, 1.108, 15.081], [4.612, 6.114, 16.427], [4.614, 2.654, 16.717], [4.61, 9.63, 16.493], [1.536, 6.118, 16.429], [1.537, 2.655, 16.709], [1.533, 9.634, 16.488], [-0.004, 7.862, 18.028], [-0.002, 4.649, 18.023], [-0.005, 0.488, 18.031], [3.074, 7.862, 18.028], [3.073, 4.649, 18.023], [3.074, 0.488, 18.031], [4.611, 6.239, 19.607], [4.611, 2.557, 19.356], [4.611, 9.516, 19.61], [1.535, 6.247, 19.613], [1.534, 2.548, 19.348], [1.534, 9.524, 19.595]]}}, {"contact_face": "(110)", "contact_strains_percent": [4.1, -5.5], "area_angstrom2": 57.4, "formula": "C64Ru27Si70Ta27", "electron_barrier_eV": 0.78, "hole_barrier_eV": 2.13, "interface_energy_J_per_m2": 1.48, "rough_electron_barrier_at_the_opposite_face_eV": 0.85, "k_mesh": [4, 4, 1], "largest_force_eV_per_angstrom": 0.095, "relaxation_settled": true, "thickest_mixed_layer_angstrom": 0.0, "contact_atoms": 54, "contact_atoms_over_3.6_angstrom_from_the_semiconductors": 39, "structure_from_the_learned_potential": {"lattice_angstrom": [[-1.538, 7.993, 0.0], [-6.153, -5.329, 0.0], [1.637, 2.438, 39.717]], "species": ["Ta", "Ru", "Ru", "Ru", "Ru", "Ta", "Ta", "Ta", "Ta", "Ta", "Ta", "Ru", "Ru", "Ru", "Ru", "Si", "Si", "Si", "Si", "Si", "Si", "Si", "C", "C", "C", "C", "C", "C", "C", "Si", "Si", "Si", "Si", "Si", "Si", "Si", "C", "C", "C", "C", "C", "C", "C", "Si", "Si", "Si", "Si", "Si", "Si", "Si", "C", "C", "C", "C", "C", "C", "C", "Si", "Si", "Si", "Si", "Si", "Si", "Si", "C", "C", "C", "C", "C", "C", "C", "Si", "Si", "Si", "Si", "Si", "Si", "Si", "C", "C", "C", "C", "C", "C", "C", "Si", "Si", "Si", "Si", "Si", "Si", "Si", "C", "C", "C", "C", "C", "C", "C", "Si", "Si", "Si", "Si", "Si", "Si", "Si", "C", "C", "C", "C", "C", "C", "C", "Si", "Si", "Si", "Si", "Si", "Si", "Si", "C", "C", "C", "C", "C", "C", "C", "Si", "Si", "Si", "Si", "Si", "Si", "Si", "C", "C", "C", "C", "C", "C", "C", "Si", "Si", "Si", "Si", "Si", "Si", "Si", "C", "Ta", "Ta", "Ta", "Ta", "Ru", "Ru", "Ru", "Ta", "Ta", "Ta", "Ru", "Ru", "Ru", "Ta", "Ru", "Ta", "Ta", "Ta", "Ta", "Ru", "Ru", "Ru", "Ru", "Ta", "Ta", "Ta", "Ta", "Ru", "Ru", "Ru", "Ru", "Ta", "Ta", "Ta", "Ta", "Ru", "Ru", "Ru", "Ru"], "cartesian_positions_angstrom": [[-5.362, 4.054, -16.332], [-3.13, 2.197, -16.269], [-6.448, 1.638, -16.31], [-6.271, -2.367, -16.255], [-2.559, -1.683, -16.26], [-4.603, -0.162, -16.197], [-1.96, 4.86, -16.055], [-1.056, 0.418, -16.032], [-4.556, -2.54, -14.121], [-1.621, 2.662, -14.067], [-4.73, 2.535, -14.119], [-3.029, 0.033, -13.921], [-6.189, -0.085, -13.922], [-3.118, 5.364, -13.776], [-7.539, 2.617, -13.769], [-1.552, 6.169, -12.276], [-4.61, 0.79, -12.29], [-1.422, 0.89, -12.268], [-3.218, 3.569, -12.253], [-6.093, 3.663, -12.23], [-3.094, -1.72, -12.217], [-6.169, -1.849, -12.226], [-4.615, 0.868, -10.412], [-1.532, 6.208, -10.4], [-1.527, 0.879, -10.39], [-3.096, 3.556, -10.376], [-6.153, 3.566, -10.363], [-3.072, -1.763, -10.358], [-6.156, -1.778, -10.361], [-3.077, 1.769, -9.78], [-6.149, 1.774, -9.776], [-1.548, 4.436, -9.757], [-1.526, -0.888, -9.75], [-6.156, -3.554, -9.739], [-4.62, -0.89, -9.74], [-4.617, 4.448, -9.734], [-3.079, 1.772, -7.891], [-6.152, 1.774, -7.889], [-1.543, 4.44, -7.876], [-1.533, -0.889, -7.873], [-4.617, -0.887, -7.867], [-6.156, -3.554, -7.865], [-4.617, 4.445, -7.862], [-4.615, 2.662, -7.239], [-1.544, 2.662, -7.235], [-3.075, 0.001, -7.235], [-6.157, 0.001, -7.234], [-7.688, 2.663, -7.232], [-3.077, 5.329, -7.227], [-4.618, -2.664, -7.224], [-4.617, -2.664, -5.341], [-6.156, -0.0, -5.347], [-3.076, 0.0, -5.348], [-4.616, 2.662, -5.35], [0.001, -0.001, -5.346], [-1.542, 2.664, -5.348], [-3.078, 5.329, -5.343], [-6.155, -3.553, -4.716], [-1.54, 4.44, -4.716], [-4.615, -0.887, -4.716], [-6.153, 1.775, -4.716], [-1.538, -0.888, -4.716], [-3.078, 1.776, -4.716], [-4.616, 4.439, -4.716], [-6.153, -3.553, -2.831], [-1.538, 4.441, -2.831], [-4.615, -0.888, -2.831], [-6.153, 1.776, -2.831], [-1.538, -0.888, -2.831], [-3.077, 1.776, -2.831], [-4.615, 4.441, -2.831], [-1.538, 0.888, -2.204], [-3.077, 3.553, -2.204], [-6.153, -1.776, -2.204], [-1.538, 6.217, -2.204], [-3.077, -1.776, -2.204], [-4.615, 0.888, -2.204], [-6.153, 3.553, -2.204], [-1.538, 0.888, -0.317], [-3.077, 3.553, -0.317], [-6.153, -1.776, -0.317], [-1.538, 6.217, -0.317], [-3.077, -1.776, -0.317], [-4.615, 0.888, -0.317], [-6.153, 3.553, -0.317], [-4.615, -2.664, 0.314], [-6.153, 0.0, 0.314], [-3.077, 0.0, 0.314], [-4.615, 2.664, 0.314], [0.0, 0.0, 0.314], [-1.538, 2.664, 0.314], [-3.077, 5.329, 0.314], [-4.615, -2.664, 2.206], [-6.153, 0.0, 2.206], [-3.077, 0.0, 2.206], [-4.615, 2.664, 2.206], [0.0, 0.0, 2.206], [-1.538, 2.664, 2.206], [-3.077, 5.329, 2.206], [-1.538, 0.888, 2.831], [-3.077, 3.553, 2.831], [-6.153, -1.776, 2.831], [-1.538, 6.217, 2.831], [-3.077, -1.776, 2.831], [-4.615, 0.888, 2.831], [-6.153, 3.553, 2.831], [-1.541, 0.882, 4.723], [-3.072, 3.552, 4.722], [-6.151, -1.774, 4.729], [-1.545, 6.222, 4.727], [-3.076, -1.769, 4.729], [-4.623, 0.891, 4.721], [-6.148, 3.55, 4.72], [-6.151, -3.562, 5.331], [-1.537, 4.449, 5.344], [-4.614, -0.879, 5.351], [-6.162, 1.776, 5.35], [-1.541, -0.888, 5.369], [-3.082, 1.77, 5.335], [-4.607, 4.446, 5.335], [-6.151, -3.569, 7.212], [-4.609, 4.448, 7.22], [-3.085, 1.772, 7.222], [-1.534, 4.457, 7.243], [-6.164, 1.772, 7.255], [-4.608, -0.874, 7.258], [-1.541, -0.89, 7.301], [-1.534, 2.663, 7.789], [-4.62, -2.669, 7.817], [-4.622, 2.676, 7.825], [-6.145, 0.001, 7.889], [-3.083, 5.31, 7.9], [-3.076, 0.02, 7.909], [-7.687, 2.669, 7.907], [-1.537, 2.67, 9.631], [-4.648, -2.672, 9.68], [-4.633, 2.699, 9.692], [-6.123, -0.006, 9.838], [-7.669, 2.674, 9.842], [-3.095, 5.294, 9.846], [-3.071, 0.055, 9.859], [-3.077, 1.951, 10.349], [-1.495, 4.373, 10.368], [-6.195, -3.471, 10.402], [-4.568, -0.964, 10.416], [-4.733, 4.445, 10.421], [-6.081, 1.793, 10.431], [-1.522, -0.912, 10.428], [-3.03, 2.443, 12.231], [-2.944, 0.234, 12.373], [-0.078, 0.026, 12.42], [-6.133, -0.187, 12.49], [-3.064, 4.637, 12.453], [-0.878, 2.586, 12.628], [-4.051, -2.16, 12.643], [-5.178, 2.216, 12.743], [-2.964, 2.306, 14.482], [-2.204, -1.505, 14.602], [-5.561, -2.554, 14.713], [-4.609, -0.012, 14.7], [-1.521, 4.713, 14.704], [-0.97, 0.686, 14.794], [-6.436, 1.94, 14.913], [-4.743, 4.125, 14.834], [-3.257, 4.395, 16.926], [-2.646, 0.393, 16.907], [-5.177, -4.199, 16.954], [-6.09, -0.373, 16.915], [-2.126, 6.708, 16.953], [-1.381, 2.671, 16.926], [-3.727, -1.883, 16.941], [-4.538, 2.072, 16.933], [-2.943, 2.252, 19.242], [-2.217, -1.467, 19.243], [-6.439, 1.883, 18.98], [-5.623, -2.439, 19.015], [-1.594, 4.724, 19.124], [-0.88, 0.709, 19.12], [-4.777, 4.123, 19.138], [-4.579, 0.002, 19.097], [-2.703, 0.363, 21.356], [-3.242, 4.414, 21.342], [-6.1, -0.302, 21.286], [-5.218, -4.245, 21.302], [-1.12, 2.693, 21.293], [-1.832, 6.774, 21.301], [-4.86, 2.025, 21.282], [-4.099, -1.952, 21.307]]}, "structure_relaxed_in_r2scan": {"lattice_angstrom": [[-1.538, 7.993, 0.0], [-6.153, -5.329, 0.0], [1.656, 2.538, 39.728]], "species": ["Ta", "Ru", "Ru", "Ru", "Ru", "Ta", "Ta", "Ta", "Ta", "Ta", "Ta", "Ru", "Ru", "Ru", "Ru", "Si", "Si", "Si", "Si", "Si", "Si", "Si", "C", "C", "C", "C", "C", "C", "C", "Si", "Si", "Si", "Si", "Si", "Si", "Si", "C", "C", "C", "C", "C", "C", "C", "Si", "Si", "Si", "Si", "Si", "Si", "Si", "C", "C", "C", "C", "C", "C", "C", "Si", "Si", "Si", "Si", "Si", "Si", "Si", "C", "C", "C", "C", "C", "C", "C", "Si", "Si", "Si", "Si", "Si", "Si", "Si", "C", "C", "C", "C", "C", "C", "C", "Si", "Si", "Si", "Si", "Si", "Si", "Si", "C", "C", "C", "C", "C", "C", "C", "Si", "Si", "Si", "Si", "Si", "Si", "Si", "C", "C", "C", "C", "C", "C", "C", "Si", "Si", "Si", "Si", "Si", "Si", "Si", "C", "C", "C", "C", "C", "C", "C", "Si", "Si", "Si", "Si", "Si", "Si", "Si", "C", "C", "C", "C", "C", "C", "C", "Si", "Si", "Si", "Si", "Si", "Si", "Si", "C", "Ta", "Ta", "Ta", "Ta", "Ru", "Ru", "Ru", "Ta", "Ta", "Ta", "Ru", "Ru", "Ru", "Ta", "Ru", "Ta", "Ta", "Ta", "Ta", "Ru", "Ru", "Ru", "Ru", "Ta", "Ta", "Ta", "Ta", "Ru", "Ru", "Ru", "Ru", "Ta", "Ta", "Ta", "Ta", "Ru", "Ru", "Ru", "Ru"], "cartesian_positions_angstrom": [[-5.44, 3.914, -16.261], [-3.15, 2.14, -16.27], [-6.645, 1.529, -16.265], [-6.271, -2.531, -16.273], [-2.602, -1.781, -16.245], [-4.682, -0.226, -16.144], [-2.05, 4.645, -16.096], [-1.127, 0.368, -16.089], [-4.564, -2.541, -14.147], [-1.617, 2.639, -14.073], [-4.688, 2.5, -14.117], [-3.038, -0.029, -13.905], [-6.19, 0.012, -13.864], [-3.144, 5.31, -13.791], [-7.493, 2.686, -13.783], [-1.606, 6.231, -12.296], [-4.598, 0.773, -12.281], [-1.442, 0.874, -12.284], [-3.174, 3.545, -12.248], [-6.049, 3.687, -12.238], [-3.092, -1.771, -12.228], [-6.199, -1.774, -12.258], [-4.615, 0.865, -10.401], [-1.546, 6.212, -10.405], [-1.533, 0.873, -10.394], [-3.095, 3.546, -10.368], [-6.148, 3.566, -10.367], [-3.082, -1.774, -10.358], [-6.162, -1.78, -10.373], [-3.076, 1.763, -9.777], [-6.156, 1.772, -9.788], [-1.55, 4.438, -9.766], [-1.537, -0.891, -9.754], [-6.158, -3.556, -9.759], [-4.626, -0.896, -9.746], [-4.615, 4.441, -9.733], [-3.078, 1.769, -7.882], [-6.153, 1.774, -7.888], [-1.543, 4.438, -7.875], [-1.537, -0.891, -7.866], [-4.619, -0.89, -7.863], [-6.154, -3.555, -7.872], [-4.614, 4.442, -7.855], [-4.615, 2.66, -7.244], [-1.541, 2.661, -7.244], [-3.077, -0.002, -7.237], [-6.159, -0.0, -7.242], [-7.69, 2.663, -7.242], [-3.074, 5.328, -7.232], [-4.618, -2.666, -7.233], [-4.617, -2.664, -5.342], [-6.155, 0.0, -5.347], [-3.076, -0.001, -5.343], [-4.616, 2.661, -5.348], [0.002, -0.002, -5.348], [-1.54, 2.663, -5.348], [-3.076, 5.329, -5.341], [-6.155, -3.554, -4.72], [-1.538, 4.44, -4.72], [-4.616, -0.888, -4.719], [-6.153, 1.775, -4.72], [-1.537, -0.888, -4.719], [-3.077, 1.776, -4.72], [-4.616, 4.439, -4.72], [-6.153, -3.553, -2.831], [-1.538, 4.441, -2.831], [-4.615, -0.888, -2.831], [-6.153, 1.776, -2.831], [-1.538, -0.888, -2.831], [-3.077, 1.776, -2.831], [-4.615, 4.441, -2.831], [-1.538, 0.888, -2.204], [-3.077, 3.553, -2.204], [-6.153, -1.776, -2.204], [-1.538, 6.217, -2.204], [-3.077, -1.776, -2.204], [-4.615, 0.888, -2.204], [-6.153, 3.553, -2.204], [-1.538, 0.888, -0.317], [-3.077, 3.553, -0.317], [-6.153, -1.776, -0.317], [-1.538, 6.217, -0.317], [-3.077, -1.776, -0.317], [-4.615, 0.888, -0.317], [-6.153, 3.553, -0.317], [-4.615, -2.664, 0.314], [-6.153, 0.0, 0.314], [-3.077, 0.0, 0.314], [-4.615, 2.664, 0.314], [0.0, 0.0, 0.314], [-1.538, 2.664, 0.314], [-3.077, 5.329, 0.314], [-4.615, -2.664, 2.206], [-6.153, 0.0, 2.206], [-3.077, 0.0, 2.206], [-4.615, 2.664, 2.206], [0.0, 0.0, 2.206], [-1.538, 2.664, 2.206], [-3.077, 5.329, 2.206], [-1.538, 0.888, 2.831], [-3.077, 3.553, 2.831], [-6.153, -1.776, 2.831], [-1.538, 6.217, 2.831], [-3.077, -1.776, 2.831], [-4.615, 0.888, 2.831], [-6.153, 3.553, 2.831], [-1.538, 0.883, 4.718], [-3.071, 3.551, 4.716], [-6.152, -1.777, 4.725], [-1.544, 6.223, 4.722], [-3.075, -1.769, 4.725], [-4.622, 0.889, 4.716], [-6.147, 3.549, 4.715], [-6.148, -3.564, 5.334], [-1.536, 4.451, 5.345], [-4.614, -0.881, 5.355], [-6.161, 1.774, 5.351], [-1.54, -0.886, 5.371], [-3.079, 1.768, 5.333], [-4.607, 4.445, 5.334], [-6.148, -3.57, 7.208], [-4.609, 4.45, 7.209], [-3.082, 1.769, 7.207], [-1.532, 4.457, 7.234], [-6.164, 1.77, 7.246], [-4.607, -0.876, 7.256], [-1.543, -0.89, 7.296], [-1.535, 2.664, 7.789], [-4.618, -2.67, 7.828], [-4.62, 2.675, 7.82], [-6.144, -0.001, 7.897], [-3.08, 5.309, 7.902], [-3.077, 0.022, 7.914], [-7.686, 2.665, 7.909], [-1.54, 2.679, 9.617], [-4.646, -2.677, 9.684], [-4.62, 2.7, 9.667], [-6.113, -0.002, 9.831], [-7.663, 2.669, 9.84], [-3.085, 5.3, 9.831], [-3.068, 0.053, 9.859], [-3.075, 1.96, 10.346], [-1.483, 4.374, 10.385], [-6.202, -3.464, 10.411], [-4.57, -0.969, 10.44], [-4.722, 4.43, 10.423], [-6.064, 1.801, 10.445], [-1.522, -0.913, 10.447], [-3.03, 2.464, 12.199], [-2.961, 0.255, 12.401], [-0.102, 0.062, 12.461], [-6.124, -0.181, 12.525], [-3.077, 4.656, 12.432], [-0.843, 2.588, 12.616], [-4.109, -2.142, 12.684], [-5.259, 2.273, 12.75], [-2.99, 2.384, 14.4], [-2.225, -1.622, 14.593], [-5.614, -2.547, 14.765], [-4.548, 0.01, 14.692], [-1.48, 4.719, 14.69], [-1.082, 0.64, 14.778], [-6.5, 1.877, 14.929], [-4.886, 4.086, 14.832], [-3.325, 4.336, 16.861], [-2.687, 0.402, 16.86], [-5.295, -4.27, 17.003], [-6.08, -0.356, 16.96], [-2.187, 6.669, 16.952], [-1.391, 2.673, 16.896], [-3.794, -1.912, 16.925], [-4.609, 2.054, 16.923], [-2.978, 2.355, 19.219], [-2.27, -1.608, 19.156], [-6.478, 1.866, 18.997], [-5.704, -2.46, 19.027], [-1.651, 4.706, 19.126], [-1.078, 0.656, 19.124], [-4.875, 4.082, 19.116], [-4.419, 0.037, 19.117], [-2.686, 0.248, 21.404], [-3.358, 4.496, 21.423], [-6.121, -0.267, 21.229], [-5.277, -4.308, 21.278], [-1.288, 2.69, 21.323], [-1.928, 6.743, 21.297], [-4.666, 2.067, 21.323], [-4.172, -1.988, 21.287]]}}], "notes_on_the_results": {"notes": ["the search could add or remove atoms at the chemical potentials given, as if from a reservoir, and the interface energy includes what that gained; had the two crystals been their only source, with pure elements left over, the same cells would give 1.53 J/m², or less if those elements reacted in turn", "the learned potential has this contact's own cell up to 4% from r²SCAN's, so its choice of cells, and the strain energy that the interface energy rests on, are less sure"]}, "run_times": ["structure search with the learned potential PET-MAD, 4 runs (188 to 222 atoms): 1,027 to 1,139 s each on 16 vCPUs (AMD EPYC).", "r²SCAN relaxation in our DFT code, 4 runs (188 to 222 atoms): 388 to 2,022 s each on 16 vCPUs (AMD EPYC, Intel Xeon).", "r²SCAN single point in our DFT code (222 atoms): 2,819 s on 16 vCPUs (AMD EPYC).", "r²SCAN single point in our DFT code, 3 runs (188 to 204 atoms): 170 to 267 s each on 16 vCPUs (AMD EPYC)."]}